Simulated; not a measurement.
{"formula": "Ti2Ni3PdAl2", "space_group": "P-4m2", "property": "plasma frequency and Fermi velocity", "method": {"name": "r²SCAN", "program": "The DFT code and BoltzTraP2 26.3.1", "known_error": "In our tests on 28 metals, its plasma frequencies missed the measured ones by 13% in the median and were mostly too high, most of all in the magnets Fe and FeSn, at 1.7 and 2.6 times the measured."}, "notes": ["BoltzTraP2 interpolated the bands from 189 irreducible k-points. The sums over the Fermi surface are at 300 K, without spin–orbit coupling. The plasma frequency is Drude's, unscreened. All electrons are taken to have one mean free path λ, which isn't calculated. Correlations that make electrons heavier are left out."], "structure": {"cell": {"a": 4.18, "c": 6.023}, "sites": [["Ti", "2g", 0, 0.5, 0.236], ["Ni", "1a", 0, 0, 0], ["Ni", "1b", 0.5, 0.5, 0], ["Ni", "1c", 0.5, 0.5, 0.5], ["Pd", "1d", 0, 0, 0.5], ["Al", "2g", 0, 0.5, 0.7558]], "relaxed_in": "r²SCAN", "starting_structure": "a calculated one from the Open Quantum Materials Database"}, "values": {"plasma_frequency_eV": 4.0, "rms_fermi_velocity_1e5_m_per_s": 3.14, "resistivity_times_mean_free_path_1e-16_ohm_m2": 10.3, "lowest_plasma_frequency_eV": 3.98, "highest_plasma_frequency_eV": 4.04, "resistivity_times_mean_free_path_along_best_axis_1e-16_ohm_m2": 10.2, "resistivity_times_mean_free_path_along_worst_axis_1e-16_ohm_m2": 10.3}, "ground_state": {"method": "r²SCAN", "program": "dft", "energy_above_hull_meV_per_atom": 22, "magnetic_order": "none"}, "notes_on_the_results": {"notes": ["The plasma frequency is 3.98 eV in the ab plane and 4.04 along c, with a root mean square of 4.00. On their own k-mesh, these sums have 0.82 states per eV and atom at the Fermi level.", "The resistivity times λ is 10.3 × 10⁻¹⁶ Ω m² in the ab plane and 10.2 along c, with a harmonic mean of 10.3."]}, "run_times": {"this_property": ["r²SCAN single point with band energies, 2 runs (8 atoms, 400 k-points): 12 s (bands at 84 k-points) and 19 s (bands at 189 k-points) on 4 vCPUs (AMD EPYC).", "r²SCAN single point with band energies (8 atoms, 400 k-points, bands at 320 k-points): 12 s on 16 vCPUs (AMD EPYC).", "BoltzTraP2, band interpolation and Boltzmann transport, 2 runs (8 atoms, 6 bands): 4 s (84 irreducible k-points) and 4 s (189 irreducible k-points) on 4 vCPUs (AMD EPYC).", "Together these used 5.8 vCPU-minutes."]}}